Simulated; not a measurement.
{"formula": "CaCuO2", "space_group": "Cmmm", "property": "band gap", "method": {"name": "HSE06, without phonons or spin–orbit coupling", "program": "dft", "known_error": "In our tests on nine magnetic oxides of copper, HSE06's gap was always wider than the measured one, by 1.4 eV on average."}, "notes": ["Whether the gap is direct is judged in the zone of the magnetic cell, which is twice as large as the crystal's primitive cell and folds its bands.", "The remaining notes are on the crystal's structure and ground state.", "Without a U, r²SCAN can turn an insulating oxide or halide with moments into a metal.", "r²SCAN can give a metal moments that are too large, or that the real one lacks, and can choose the wrong order."], "caution": "The crystal's structure or ground state is in some doubt; see the notes after the results.", "values": {"band_gap_eV": 0.93, "gap_type": "direct", "least_direct_gap_eV": 0.93, "sizes_of_the_largest_moments_within_atomic_spheres_μB": {"Cu": 0.68}}, "measured": ["Measured on CaCuO2 (P4/mmm): band gap 1.5 eV.", "Measured on CaCuO2 (P4/mmm): ordered moment 0.51 μB (for Cu)."], "structure": {"cell": {"a": 6.677, "b": 9.257, "c": 3.106}, "sites": [["Ca", "4e", 0.25, 0.25, 0], ["Cu", "2c", 0.5, 0, 0.5], ["Cu", "2d", 0, 0, 0.5], ["O", "4g", 0.1856, 0, 0], ["O", "4j", 0, 0.2992, 0.5]], "relaxed_in": "r²SCAN", "starting_structure": "a calculated one from the Materials Project"}, "ground_state": {"method": "r²SCAN", "program": "dft", "energy_above_hull_meV_per_atom": 102, "band_gap_eV": 0.0, "magnetic_order": "antiferromagnetic"}, "notes_on_the_results": {"notes": ["The structure was relaxed as a metal's, since r²SCAN leaves it no gap.", "The remaining notes are on the crystal's structure and ground state.", "Another structure of this formula, one from the Materials Project in space group P4/mmm, lies 94 meV per atom below the crystal."]}, "run_times": {"this_property": ["HSE06 single point with band energies, 2 runs (16 atoms, 72 k-points, spin-polarised): 74 s (bands at 4 k-points) and 97 s (bands at 7 k-points) on 16 vCPUs (AMD EPYC).", "PBEsol+U single point, 2 runs (16 atoms, 20 k-points, spin-polarised): 8 to 10 s each on 4 vCPUs (AMD EPYC).", "PBEsol+U search for the lowest filling of the orbitals (16 atoms, 20 k-points, spin-polarised, light settings): 15 s on 4 vCPUs (AMD EPYC).", "HSE06 single point with band energies (16 atoms, 72 k-points, bands at 7 k-points, spin-polarised): 7.5 min on 16 vCPUs (AMD EPYC).", "Together these used 2.8 vCPU-hours."]}}